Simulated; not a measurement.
{"formula": "KBBr3", "space_group": "P2_1/c", "property": "effective masses", "method": {"name": "r²SCAN+rVV10 without spin–orbit coupling or phonons, as the bare bands' conductivity masses, averaged over each edge's carriers at 300 K", "program": "The DFT code and BoltzTraP2 26.3.1", "known_error": "We have no test on bands as narrow as its holes', whose masses depend strongly on the functional, and whose real carriers often hop as small polarons, while in our tests the electrons' masses of 12 semiconductors were 8% off HSE06's."}, "notes": ["A carrier's mass is the harmonic mean over directions.", "The distance to the next band is the least at one k-point, among the states within 0.1 eV of the edge.", "Spin–orbit coupling splits a degenerate valence top, and can make the holes' density-of-states mass lighter.", "Coordinates of k are in the reciprocal axes of the conventional cell.", "The remaining notes are on the crystal's structure and ground state.", "The gap of a halide in r²SCAN+rVV10 is typically 25 to 35% too narrow, by our tests."], "values": {"electron_mass_mₑ": 0.92, "electron_masses_by_direction_mₑ": {"normal to the ab plane": 0.79, "along b": 0.86, "along a": 1.2}, "electron_density_of_states_mass_mₑ": 1.4, "effective_density_of_conduction_states_at_300_K_per_cm3": 4.2e+19, "conduction_bottom_at": "zone-boundary point k = (0.5, 0, 0)", "distance_to_the_next_conduction_band_eV": 0.0, "hole_mass_mₑ": 4.0, "hole_masses_by_direction_mₑ": {"along b": 2.0, "at 4° from the normal to the bc plane": 6.0, "at 4° from c": 13}, "hole_density_of_states_mass_mₑ": 7.7, "effective_density_of_valence_states_at_300_K_per_cm3": 5.4e+20, "valence_top_at": "zone-boundary point k = (0, 0.5, 0)", "distance_to_the_next_valence_band_eV": 0.0}, "structure": {"cell": {"a": 6.97, "b": 7.538, "c": 12.428, "beta": 123.22}, "sites": [["K", "4e", 0.2165, 0.0796, 0.2521], ["B", "4e", 0.0756, 0.5898, 0.0448], ["Br", "4e", 0.1407, 0.213, 0.9662], ["Br", "4e", 0.2694, 0.7, 0.9827], ["Br", "4e", 0.295, 0.5268, 0.2366]], "relaxed_in": "r²SCAN+rVV10", "starting_structure": "a calculated one from the Alexandria database"}, "ground_state": {"method": "r²SCAN+rVV10", "program": "dft", "energy_above_hull_meV_per_atom": 20, "magnetic_order": "none"}, "notes_on_the_results": {"notes": ["Two bands meet at the valence top, to within 5 meV."]}, "run_times": {"this_property": ["r²SCAN+rVV10 single point with band energies, 6 runs (20 atoms, 24 k-points): from 7 s (bands at 33 k-points) to 28 s (bands at 320 k-points) on 16 vCPUs (AMD EPYC), summing to 1.9 min.", "BoltzTraP2, band interpolation and Boltzmann transport (20 atoms, 6 bands, 617 irreducible k-points): 14 s on 4 vCPUs (AMD EPYC).", "Together these used 32 vCPU-minutes."]}}